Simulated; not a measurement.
{"formula": "Y2MnAl3", "space_group": "R-3m", "property": "electric field gradients and quadrupole couplings", "method": {"name": "r²SCAN", "program": "dft", "known_error": "In our tests on 74 crystals, none a known magnet or with a U, 83 quadrupole couplings lay typically 10% from the measured ones, but small ones can be far off, and in four salts with nearly degenerate d orbitals Fe's Mössbauer splittings were mostly 1.6 to 3 times too large."}, "notes": ["The gradients are for atoms at rest. Vzz is the tensor's principal value of largest size. A coupling is the size of eQVzz/h, for the isotope's tabulated quadrupole moment Q (Stone, IAEA, INDC(NDS)-0833, 2021).", "The gradients are those of the magnetic state, whose order, uneven filling of the orbitals or slight distortion can give a site a gradient or an asymmetry that the structure's symmetry forbids. Where it makes a site's atoms differ, the largest is given. An NQR line leaves out the hyperfine field of that order, which would split it.", "The remaining notes are on the crystal's structure and ground state.", "r²SCAN can give a metal moments that are too large, or that the real one lacks, and can choose the wrong order."], "caution": "Some of these results are doubtful; see the notes after them.", "values": {"sites": {"Y": {"Vzz_1e21_V_per_m2": 3.76, "asymmetry": 0.0}, "Mn": {"Vzz_1e21_V_per_m2": -0.6, "asymmetry": 0.0, "isotope": "55Mn", "quadrupole_coupling_size_MHz": 4.83, "highest_NQR_line_MHz": 1.45}, "Al": {"Vzz_1e21_V_per_m2": -1.55, "asymmetry": 0.51, "Vzz_axis": "at 28° to its shortest bond (to Mn)", "isotope": "27Al", "quadrupole_coupling_size_MHz": 5.51, "highest_NQR_line_MHz": 1.58}}}, "structure": {"cell": {"a": 5.599, "c": 13.337}, "sites": [["Y", "6c", 0, 0, 0.3745], ["Mn", "3a", 0, 0, 0], ["Al", "9d", 0.5, 0, 0.5]], "relaxed_in": "r²SCAN", "starting_structure": "a calculated one, made by putting other elements into a structure from the Materials Project or the Crystallography Open Database and relaxing it with the learned potential PET-OMat"}, "ground_state": {"method": "r²SCAN", "program": "dft", "energy_above_hull_meV_per_atom": 0, "magnetic_order": "ferromagnetic"}, "notes_on_the_results": {"notes": ["By Löwdin's projections, Al's p orbital along the axis of Vzz holds 0.98 electrons, and the two across it 0.77 each on average. These counts move charge from anions to cations, so they compare only between sites with like neighbours, and to about 0.03 electron. In our tests such counts followed large changes of a gradient, but not always those of about 10%.", "At Y and Mn, a coarser mesh of k-points may change the gradient by up to a quarter, or by 0.04 × 10²¹ V/m² where it is small."]}, "run_times": {"this_property": ["r²SCAN single point with electric field gradients, 2 runs (6 atoms, spin-polarised): 16 s (12×12×12 k-mesh) and 36 s (15×15×15 k-mesh) on 16 vCPUs (AMD EPYC).", "r²SCAN single point (6 atoms, 1,024 k-points, spin-polarised): 34 s on 4 vCPUs (AMD EPYC).", "Together these used 16 vCPU-minutes."]}}